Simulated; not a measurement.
{"formula": "Na3Ba7Rh2", "space_group": "Cmmm", "property": "electric field gradients and quadrupole couplings", "method": {"name": "r²SCAN", "program": "dft", "known_error": "In our tests on 74 crystals, 83 quadrupole couplings of various elements lay typically 10% from the measured ones, and within 25% four times in five, though small ones can be far off."}, "notes": ["The gradients are for atoms at rest. Vzz is the tensor's principal value of largest size. A coupling is the size of eQVzz/h, for the isotope's tabulated quadrupole moment Q (Stone, IAEA, INDC(NDS)-0833, 2021). A site's number counts its element's sites in the structure's order."], "caution": "Some of these results are doubtful; see the notes after them.", "values": {"sites": {"Na1": {"Vzz_1e21_V_per_m2": 0.16, "asymmetry": 0.05, "Vzz_axis": "along b", "isotope": "23Na", "quadrupole_coupling_size_MHz": 0.391, "highest_NQR_line_MHz": 0.196}, "Na2": {"Vzz_1e21_V_per_m2": -0.08, "asymmetry": 0.89, "Vzz_axis": "along b", "isotope": "23Na", "quadrupole_coupling_size_MHz": 0.208, "highest_NQR_line_MHz": 0.117}, "Ba1": {"Vzz_1e21_V_per_m2": -8.06, "asymmetry": 0.03, "isotope": "137Ba", "quadrupole_coupling_size_MHz": 46.0, "highest_NQR_line_MHz": 23.0}, "Ba2": {"Vzz_1e21_V_per_m2": -5.32, "asymmetry": 0.2, "isotope": "137Ba", "quadrupole_coupling_size_MHz": 30.4, "highest_NQR_line_MHz": 15.3}, "Ba3": {"Vzz_1e21_V_per_m2": -5.61, "asymmetry": 0.06, "isotope": "137Ba", "quadrupole_coupling_size_MHz": 32.0, "highest_NQR_line_MHz": 16.0}, "Ba4": {"Vzz_1e21_V_per_m2": 2.56, "asymmetry": 0.67, "isotope": "137Ba", "quadrupole_coupling_size_MHz": 14.6, "highest_NQR_line_MHz": 7.83}, "Rh": {"Vzz_1e21_V_per_m2": 3.65, "asymmetry": 0.12}}}, "structure": {"cell": {"a": 6.196, "b": 30.533, "c": 6.16}, "sites": [["Na", "2a", 0, 0, 0], ["Na", "4i", 0, 0.2055, 0], ["Ba", "2c", 0.5, 0, 0.5], ["Ba", "4i", 0, 0.4004, 0], ["Ba", "4j", 0, 0.1008, 0.5], ["Ba", "4j", 0, 0.3031, 0.5], ["Rh", "4j", 0, 0.3948, 0.5]], "relaxed_in": "r²SCAN", "starting_structure": "a calculated one from the Alexandria database"}, "ground_state": {"method": "r²SCAN", "program": "dft", "energy_above_hull_meV_per_atom": 0, "magnetic_order": "none"}, "notes_on_the_results": {"notes": ["At Na1, a coarser mesh of k-points changes the gradient by 5%.", "At Na2, a coarser mesh of k-points changes the gradient by 8%.", "At Ba1, Ba2, Ba3, Ba4 and Rh, a coarser mesh of k-points may change the gradient by up to a quarter, or by 0.04 × 10²¹ V/m² where it is small.", "Where the asymmetry is near 1, Vzz's sign and axis say little."]}, "run_times": {"this_property": ["r²SCAN single point with electric field gradients, 2 runs (12 atoms): 17 s (168 k-points) and 42 s (432 k-points) on 16 vCPUs (Intel Xeon)."]}}